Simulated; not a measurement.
{"formula": "MgWO4", "space_group": "P2/c", "property": "the optical frequencies, with the atoms that move in each", "method": {"name": "lattice dynamics at Γ, starting from the crystal as relaxed in r²SCANh", "program": "our DFT code", "run_in": "r²SCANh", "as_run": ["Our DFT code calculated the vibrations at Γ by perturbation theory in r²SCANh, for the relaxed crystal. The force constants come from a coarser k-mesh than usual, and are corrected by the change that r²SCAN shows between the two."], "in_general": "The harmonic frequencies at the zone centre of the primitive cell are calculated in the ground state's own method and magnetic order, for a metal or an insulator. They leave out the longitudinal shift, anharmonicity and the rest of the zone, so they can't show that a crystal is stable. Against 15 or more crystals' measurements, r²SCAN's and HSE06's highest frequency was typically 2 or 3% off, more if soft. Our DFT code gives the force constants, or VASP the forces on displaced atoms, from which our own scripts take them. The scripts impose the crystal's symmetry and the acoustic sum rule, and find the modes."}, "notes": ["Our DFT code calculated the vibrations at Γ by perturbation theory in r²SCANh, for the relaxed crystal. The force constants come from a coarser k-mesh than usual, and are corrected by the change that r²SCAN shows between the two."], "structure": {"cell": {"a": 4.676, "b": 5.67, "c": 4.91, "beta": 90.54}, "sites": [["Mg", "2e", 0, 0.1715, 0.25], ["W", "2f", 0.5, 0.6827, 0.25], ["O", "4g", 0.2433, 0.123, 0.5998], ["O", "4g", 0.2844, 0.3927, 0.0631]], "relaxed_in": "r²SCANh", "starting_structure": "a measured one from the Crystallography Open Database"}, "values": {"lowest_optical_vibration_at_Γ_in_cm⁻¹": 99, "highest_vibration_at_Γ_without_the_longitudinal_shift_in_cm⁻¹": 938}, "notes_on_the_results": {"notes": ["Optical vibrations at Γ in cm⁻¹, each with the element that has the largest share of its kinetic energy: 99 (90% W), 156 (80% W), 189 (51% W), 199 (71% O), 223 (58% O), 249 (76% O), 270 (84% Mg), 273 (82% Mg), 281 (85% O), 287 (63% Mg), 304 (79% O), 306 (73% Mg), 322 (93% O), 343 (93% O), 353 (89% O), 357 (68% Mg), 364 (96% O), 369 (63% Mg), 400 (73% O), 432 (96% O), 452 (98% O), 474 (94% O), 515 (96% O), 523 (98% O), 561 (99% O), 576 (90% O), 687 (97% O), 691 (96% O), 727 (97% O), 795 (89% O), 823 (91% O), 892 (99% O), 938 (96% O). In a polar crystal these are the transverse frequencies.", "Each element's frequency in cm⁻¹, if one of its atoms moved in every primitive cell, all in step, with the other atoms held, as a root mean square over sites and directions: Mg 306, W 262 and O 537. The root mean square of all the frequencies at Γ, with the three acoustic ones as zero, is 468 cm⁻¹."]}, "run_times": {"this_calculation": ["Our DFT code, r²SCANh DFPT Γ-point phonons with their ground state (12 atoms, 36 k-points): 7.3 min on 16 vCPUs (Intel Xeon).", "Our DFT code, r²SCAN DFPT Γ-point phonons with their ground state, 2 runs (12 atoms): 99 s (72 k-points) and 1.9 min (36 k-points) on 16 vCPUs (Intel Xeon).", "Together these used 2.9 vCPU-hours."]}}